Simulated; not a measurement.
{"formula": "InSb2Se3", "space_group": "P-3m1", "property": "Bader charges", "method": {"name": "r²SCAN+rVV10, with Bader's analysis of the density", "program": "our DFT code", "known_error": "In our tests on over 100 crystals, our DFT code's and VASP's mean charges of an element differed by 0.01 e in the median, and by about 0.3 e at most, in perchlorates, where our DFT code's match a calculation with all the electrons."}, "notes": ["Sites are numbered by element in the order of the structure's list, and are given only where an element's atoms differ by 0.05 e or more.", "A Bader charge is not an oxidation state: in a salt it's usually smaller, and in an alloy it also counts how the atoms share the space.", "Our own script averages the atoms' charges, and gives any maximum of the density on a bond between two like atoms of a non-metal or metalloid to those atoms.", "Electrons between the atoms, as in an electride, count as an atom's unless the density has a maximum there.", "The values leave out spin–orbit coupling.", "The remaining notes are on the crystal's structure and ground state.", "The ground state's two gaps alone don't show whether spin–orbit coupling has inverted the bands."], "caution": "The crystal's structure or ground state is in some doubt; see the notes after the results.", "structure": {"cell": {"a": 4.046, "c": 23.286}, "sites": [["In", "2c", 0, 0, 0.1202], ["Sb", "2d", "1/3", "2/3", 0.2771], ["Sb", "2d", "1/3", "2/3", 0.5349], ["Se", "2c", 0, 0, 0.3428], ["Se", "2d", "1/3", "2/3", 0.0649], ["Se", "2d", "1/3", "2/3", 0.8024]], "relaxed_in": "r²SCAN+rVV10", "starting_structure": "a calculated one, made by putting other elements into a structure from the Materials Project or the Crystallography Open Database and relaxing it with the learned potential PET-OMat"}, "values": {"mean_charges_e": {"In": 1.18, "Sb": 0.52, "Se": -0.74}, "charges_of_unlike_sites_e": {"Sb1": 0.98, "Sb2": 0.05, "Se1": -0.63, "Se2": -0.73, "Se3": -0.86}, "mean_basin_volumes_Å3": {"In": 17.9, "Sb": 27.6, "Se": 30.7}}, "ground_state": {"method": "r²SCAN+rVV10", "program": "our DFT code", "energy_above_hull_meV_per_atom": 26, "magnetic_order": "none"}, "notes_on_the_results": {"notes": ["The remaining notes are on the crystal's structure and ground state.", "The ground state's bands, in r²SCAN+rVV10, touch or overlap only slightly, and that functional can close a real gap."]}, "run_times": {"this_property": ["Our DFT code, r²SCAN+rVV10 single point with Bader charges (12 atoms, 144 k-points): 27 s on 4 vCPUs (AMD EPYC)."]}}